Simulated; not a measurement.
{"formula": "Y2Au5F21", "space_group": "P2/c", "property": "surface energy and band edges", "of": {"face": "(0 0 1)", "terminations": ["F, with F at 0.13 Å, Au at 1.37 Å, F at 1.90 Å and AuF3 at 2.65 Å beneath it as cut", "F, with F at 0.08 Å, F at 0.55 Å, F at 0.69 Å, Au at 1.41 Å, Au at 1.92 Å and F at 2.45 Å beneath it as cut"]}, "method": {"name": "r²SCAN on a slab", "program": "dft"}, "notes": ["The cut isn't flat, but goes round some atoms.", "The cut breaks 7.0 Y–F (2.27 to 2.39 Å) bonds per nm², for the two new faces together.", "The slab's two sides differ, so its energy and stress are their means, and any pair of numbers is in the order of the terminations.", "The slab is bare and stoichiometric. A learned potential (PET-OMat) chose its cut.", "The values leave out spin–orbit coupling.", "The remaining notes are on the crystal's structure and ground state.", "In our tests on compounds of Rh, Ir, Pd, Pt or Au with oxygen or a halogen, the gap in r²SCAN was typically 30 to 50% narrower than HSE06's, which may itself be too wide.", "With spin–orbit coupling a gap in r²SCAN is usually too narrow, so it needn't be nearer the real one than the gap without."], "caution": "Some of these results are doubtful; see the notes after them.", "values": {"mean_surface_energy_J_per_m2": null, "ionisation_energy_eV": null, "electron_affinity_eV": null}, "structure": {"cell": {"a": 9.006, "b": 7.952, "c": 14.763, "beta": 126.43}, "sites": [["Y", "4g", 0.3137, 0.3296, 0.4983], ["Au", "2e", 0, 0.9738, 0.25], ["Au", "4g", 0.1931, 0.4387, 0.7072], ["Au", "4g", 0.3728, 0.1736, 0.0976], ["F", "2b", 0.5, 0.5, 0], ["F", "4g", 0.0342, 0.46, 0.416], ["F", "4g", 0.101, 0.1983, 0.8619], ["F", "4g", 0.1028, 0.1422, 0.369], ["F", "4g", 0.1939, 0.2953, 0.6018], ["F", "4g", 0.1922, 0.4145, 0.311], ["F", "4g", 0.2437, 0.1636, 0.1628], ["F", "4g", 0.3608, 0.417, 0.1056], ["F", "4g", 0.3789, 0.0681, 0.5913], ["F", "4g", 0.4135, 0.3198, 0.8224], ["F", "4g", 0.4826, 0.1739, 0.4621]], "relaxed_in": "r²SCAN", "starting_structure": "a measured one from the Crystallography Open Database", "slab": {"atoms": 112, "thickness_A": 23.8, "surface_cell": {"a": 7.95, "b": 9.01, "gamma": 90.0}}}, "ground_state": {"method": "r²SCAN", "program": "dft", "energy_above_hull_meV_per_atom": 0, "magnetic_order": "none"}, "notes_on_the_results": {"notes": ["As cut, the slab has an electric field inside, from a polar cut or from charge that passes between its sides, and it wasn't relaxed. Another termination of this face needn't have one. Such a field tilts a slab's levels, and makes its energy depend on its thickness. So its figures are unreliable, and none is given as a value.", "The remaining notes are on the crystal's structure and ground state.", "The ground state's band edges weren't searched for again with spin–orbit coupling, so its gap with that may be too wide."], "on_the_method": {"known_error": "None applies, since it gives no value."}}, "run_times": {"this_property": ["The learned potential PET-OMat, first guess at the structure, which DFT may not use (56 atoms): 14 s on 4 vCPUs (AMD EPYC).", "The learned potential PET-OMat, screening and relaxations of candidate slabs, 5 runs: from 3.3 min (at most 128 atoms, 1 face) to 18 min (at most 128 atoms, 9 faces) on 16 vCPUs, summing to 41 min.", "r²SCAN relaxation in a fixed cell, 4 runs (cell with vacuum): from 3.0 min (112 atoms, 4 k-points, 7 steps) to 5.8 min (168 atoms, 6 k-points, 6 steps) on 16 vCPUs (Intel Xeon), summing to 17 min.", "r²SCAN single point, 16 runs: from 16 s (56 atoms, 18 k-points) to 21 min (168 atoms, 35 k-points, cell with vacuum) on 16 vCPUs (Intel Xeon), summing to 56 min.", "r²SCAN single point with band energies, 4 runs: from 14 s (56 atoms, 12 k-points, bands at 1 k-point) to 8.9 min (168 atoms, 12 k-points, bands at 14 k-points, cell with vacuum) on 16 vCPUs (Intel Xeon), summing to 15 min.", "HSE06 single point with band energies (56 atoms, 12 k-points, bands at 1 k-point): 58 s on 32 vCPUs (Intel Xeon).", "HSE06 single point, 2 runs (112 atoms, cell with vacuum): 2.6 min (2 k-points) and 8.9 min (4 k-points) on 16 vCPUs (Intel Xeon).", "Together these used 38 vCPU-hours.", "These runs were for 4 cuts of its faces together."]}}